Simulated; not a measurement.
{"formula": "Rb2K2CdAs2", "space_group": "R-3m", "property": "effective masses", "method": {"name": "r²SCAN+rVV10 without spin–orbit coupling or phonons, as the bare bands' conductivity masses, averaged over each edge's carriers at 300 K", "program": "The DFT code and BoltzTraP2 26.3.1", "known_error": "In our tests against HSE06 with spin–orbit coupling, r²SCAN's mean masses were 8% off for the electrons of 12 semiconductors and 13% off for the holes of nine, which were mostly too light."}, "notes": ["A carrier's mass is the harmonic mean over directions.", "The distance to the next band is the least at one k-point, among the states within 0.1 eV of the edge.", "Coordinates of k are in the reciprocal axes of the conventional cell."], "caution": "The crystal's structure or ground state is in some doubt; see the notes after the results.", "structure": {"cell": {"a": 5.922, "c": 27.468}, "sites": [["Rb", "6c", 0, 0, 0.3899], ["K", "6c", 0, 0, 0.2085], ["Cd", "3a", 0, 0, 0], ["As", "6c", 0, 0, 0.0903]], "relaxed_in": "r²SCAN+rVV10", "starting_structure": "a calculated one, made by putting other elements into a structure from the Materials Project or the Crystallography Open Database and relaxing it with the learned potential PET-OMat"}, "values": {"electron_mass_mₑ": 0.26, "electron_masses_by_direction_mₑ": {"in the ab plane": 0.29, "along c": 0.22}, "electron_density_of_states_mass_mₑ": 0.26, "effective_density_of_conduction_states_at_300_K_per_cm3": 3.2e+18, "conduction_bottom_at": "Γ", "distance_to_the_next_conduction_band_eV": 1.89, "hole_mass_mₑ": 2.5, "hole_masses_by_direction_mₑ": {"in the ab plane": 2.1, "along c": 3.8}, "hole_density_of_states_mass_mₑ": 4.9, "effective_density_of_valence_states_at_300_K_per_cm3": 2.7e+20, "valence_top_at": "zone-boundary point k = (0, 0.5, 1)", "distance_to_the_next_valence_band_eV": 0.28}, "ground_state": {"method": "r²SCAN+rVV10", "program": "dft", "energy_above_hull_meV_per_atom": 6, "magnetic_order": "none"}, "notes_on_the_results": {"notes": ["The remaining notes are on the crystal's structure and ground state.", "At its size, the gap in r²SCAN+rVV10 is typically 20 to 40% too narrow, by our tests, and can be under half the real one."]}, "run_times": {"this_property": ["r²SCAN+rVV10 single point with band energies, 2 runs (7 atoms, 108 k-points): 16 s (bands at 55 k-points) and 20 s (bands at 28 k-points) on 4 vCPUs (Intel Xeon).", "r²SCAN+rVV10 single point with band energies, 4 runs (7 atoms, 108 k-points): from 9 s (bands at 175 k-points) to 14 s (bands at 320 k-points) on 16 vCPUs (Intel Xeon), summing to 46 s.", "BoltzTraP2, band interpolation and Boltzmann transport (7 atoms, 4 bands, 336 irreducible k-points): 12 s on 4 vCPUs (AMD EPYC).", "Together these used 15 vCPU-minutes."]}}